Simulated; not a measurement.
{"formula": "Au4In2SnBi", "space_group": "Fmmm", "property": "plasma frequency and Fermi velocity", "method": {"name": "r²SCAN", "program": "The DFT code and BoltzTraP2 26.3.1", "known_error": "In our tests on 28 metals, its plasma frequencies missed the measured ones by 13% in the median and were mostly too high, most of all in the magnets Fe and FeSn, at 1.7 and 2.6 times the measured."}, "notes": ["BoltzTraP2 interpolated the bands from 3724 irreducible k-points. The sums over the Fermi surface are at 300 K, without spin–orbit coupling. The plasma frequency is Drude's, unscreened. All electrons are taken to have one mean free path λ, which isn't calculated. Correlations that make electrons heavier are left out."], "structure": {"cell": {"a": 7.761, "b": 8.482, "c": 11.484}, "sites": [["Au", "8e", 0.25, 0.25, 0], ["Au", "8i", 0, 0, 0.2422], ["In", "8f", 0.25, 0.25, 0.25], ["Sn", "4a", 0, 0, 0], ["Bi", "4b", 0, 0, 0.5]], "relaxed_in": "r²SCAN", "starting_structure": "a calculated one from the Alexandria database"}, "values": {"plasma_frequency_eV": 8.06, "rms_fermi_velocity_1e5_m_per_s": 12.5, "resistivity_times_mean_free_path_1e-16_ohm_m2": 10.0, "lowest_plasma_frequency_eV": 7.9, "highest_plasma_frequency_eV": 8.25, "resistivity_times_mean_free_path_along_best_axis_1e-16_ohm_m2": 9.35, "resistivity_times_mean_free_path_along_worst_axis_1e-16_ohm_m2": 10.9}, "ground_state": {"method": "r²SCAN", "program": "dft", "energy_above_hull_meV_per_atom": 65, "magnetic_order": "none"}, "notes_on_the_results": {"notes": ["The plasma frequency is 8.25 eV along a, 8.03 along b and 7.90 along c, with a root mean square of 8.06. On their own k-mesh, these sums have 0.37 states per eV and atom at the Fermi level.", "The resistivity times λ is 9.35 × 10⁻¹⁶ Ω m² along a, 10.0 along b and 10.9 along c, with a harmonic mean of 10.0."]}, "run_times": {"this_property": ["r²SCAN single point with band energies (8 atoms, 245 k-points, bands at 79 k-points): 24 s on 4 vCPUs (AMD EPYC).", "r²SCAN single point with band energies, 11 runs (8 atoms, 245 k-points): from 12 s (bands at 195 k-points) to 34 s (bands at 1,242 k-points) on 16 vCPUs (AMD EPYC), summing to 4.2 min.", "BoltzTraP2, band interpolation and Boltzmann transport, 4 runs (8 atoms, 7 bands): from 14 s (195 irreducible k-points) to 19 s (1,337 irreducible k-points) on 4 vCPUs, summing to 63 s.", "BoltzTraP2, band interpolation and Boltzmann transport (8 atoms, 7 bands, 3,724 irreducible k-points): 52 s on 32 vCPUs (AMD EPYC).", "Together these used 1.7 vCPU-hours."]}}